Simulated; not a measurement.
{"formula": "Cs3La2CeTe6", "space_group": "C2/m", "property": "relaxed structure and formation energy", "method": {"name": "r²SCAN+rVV10", "program": "dft", "known_error": "On compounds with a large volume per atom in our tests, it missed measured formation enthalpies by 0.06 eV per atom and volumes by 1.7% on average. Its competing phases and elements may have used any of our builds. Put on one zero, their energies agreed within 0.13 meV per atom in nine of ten, but about one magnetic run in fifty ended in another state."}, "notes": ["A learned potential took the relaxation's first steps, and DFT finished it. No distortion of lower symmetry was looked for, except any that an order of spins or orbitals brings, so the crystal may be unstable against one.", "The values with spin–orbit coupling rest on a further run, with no atom moved and the spins started along c. All the others leave it out.", "The hull is built from a list of measured and predicted phases of these elements, in the same method. Most of those were relaxed by a learned potential and then loosely by DFT, which in a few left the potential's cell as it was.", "A label such as Cs1 counts that element's sites, in the structure's order.", "The formation energy is relative to bcc Cs, double hcp La, fcc Ce and trigonal Te.", "Our list of phases has no other structure of this formula, so none was compared.", "r²SCAN leaves the 4f electron of trivalent Ce at the Fermi level, which can make an insulator a metal. A partly filled 4f shell has several states in r²SCAN, and a calculation can end in one that is up to 0.1 eV per atom above the lowest.", "r²SCAN+rVV10 can choose the wrong magnetic order, or give one to a crystal that really has none.", "The moment on Ce is the spin alone, without the orbital moment, which opposes the spin and is usually larger."], "caution": "Some of these results are doubtful; see the notes after them.", "structure": {"cell": {"a": 8.167, "b": 14.145, "c": 9.261, "beta": 107.1}, "sites": [["Cs", "2a", 0, 0, 0], ["Cs", "4g", 0, 0.3326, 0], ["La", "4h", 0, 0.1666, 0.5], ["Ce", "2d", 0, 0.5, 0.5], ["Te", "4i", 0.2351, 0, 0.6983], ["Te", "8j", 0.2315, 0.3345, 0.6979]], "relaxed_in": "r²SCAN+rVV10", "before_relaxation": {"source": "a calculated one from the Alexandria database", "space_group": "C2/m", "cell": {"a": 8.255, "b": 14.297, "c": 9.331, "beta": 107.17}, "sites": [["Cs", "2a", 0, 0, 0], ["Cs", "4g", 0, 0.3326, 0], ["La", "4h", 0, 0.1666, 0.5], ["Ce", "2d", 0, 0.5, 0.5], ["Te", "4i", 0.2341, 0, 0.6952], ["Te", "8j", 0.2304, 0.3345, 0.6948]]}}, "values": {"formation_energy_eV_per_atom": -1.732, "energy_above_hull_meV_per_atom": 0, "cohesive_energy_eV_per_atom": 4.25, "band_gap_eV": 1.06, "gap_is_direct": true, "least_direct_gap_eV": 1.06, "density_g_per_cm3": 5.14, "volume_Å3_per_atom": 42.61, "magnetic_order": "ferromagnetic", "kind_of_order_is_decided_in_this_method": false, "net_moment_μB_per_formula_unit": 1.0, "formation_energy_with_spin_orbit_eV_per_atom": -1.727, "band_gap_with_spin_orbit_eV": 1.0, "dimensions_of_bonding": 3, "is_polar": false, "nearest_neighbours_Å": {"Ce–Te": 3.22, "La–Te": 3.25, "Cs–Te": 3.81}, "neighbours": {"Cs1": "6 Te (4 at 3.81 and 2 at 3.83 Å) [CsTe₆ octahedron, angles 76 to 104°]", "Cs2": "6 Te (4 at 3.81 and 2 at 3.82 Å) [CsTe₆ octahedron, angles 76 to 104°]", "La": "6 Te at 3.25 Å [LaTe₆ octahedron, angles 86 to 94°]", "Ce": "6 Te at 3.22 Å [CeTe₆ octahedron, angles 87 to 93°]", "Te1": "1 Ce at 3.22 Å, 2 La at 3.25 Å and 3 Cs (2 at 3.81 and 1 at 3.83 Å)", "Te2": "1 Ce at 3.22 Å, 2 La at 3.25 Å and 3 Cs (2 at 3.81 and 1 at 3.82 Å)"}, "lowest_mixture_of_other_formulas": [{"formula": "CsLaTe2", "space_group": "R-3m", "share_of_atoms": 0.667, "formation_energy_eV_per_atom": -1.759, "structure_is_by_analogy": true}, {"formula": "CsCeTe2", "space_group": "R-3m", "share_of_atoms": 0.333, "formation_energy_eV_per_atom": -1.679, "structure_is_by_analogy": true}], "energy_above_that_mixture_meV_per_atom": 0}, "notes_on_the_results": {"notes": ["Through its 6 Te, La shares edges with 3 La and 3 Ce. Through its 6 Te, Ce shares edges with 6 La. That count leaves out Cs.", "The magnetic order is undecided, since the lowest states are too close to rank with confidence. The spins lie 8.2 Å or more apart and hardly couple, so they would be paramagnetic at all but the lowest temperatures.", "The band gap is direct, at the zone-boundary point k = (0, 1, 0.5). Both edges of the gap belong to the majority spin. The valence bands are as high at the zone-boundary point k = (0, 1, 0), to within 0.01 eV. Here k is in the reciprocal axes of the conventional cell.", "Beside the open 4f shell of trivalent Ce, the gap in r²SCAN+rVV10 usually opens at the 4f levels, and one of this size was typically a third of HSE06's in our tests."]}, "run_times": {"relaxation_and_ground_state": ["The learned potential PET-MAD, first guess at the structure, which DFT may not use (12 atoms): 14 s on 4 vCPUs (Intel Xeon).", "r²SCAN+rVV10 single point, 5 runs (12 atoms, spin-polarised): from 31 s (3×3×3 k-mesh, light settings) to 2.1 min (3×3×3 k-mesh) on 4 vCPUs, summing to 4.3 min.", "r²SCAN+rVV10 single point, 3 runs (24 atoms, 12 k-points, spin-polarised, light settings): 22 to 33 s each on 16 vCPUs (Intel Xeon), summing to 82 s.", "r²SCAN+rVV10 relaxation, 3 runs (12 atoms, spin-polarised): from 52 s (90 k-points, 2 steps) to 1.9 min (3×3×3 k-mesh, 6 steps) on 16 vCPUs, summing to 4.5 min.", "r²SCAN+rVV10 single point (12 atoms, 3×3×3 k-mesh, light settings): 9 s on 4 vCPUs (AMD EPYC).", "r²SCAN+rVV10 single point, 2 runs (24 atoms, 12 k-points, spin-polarised, light settings): 9 to 11 s each on 16 vCPUs (AMD EPYC).", "r²SCAN+rVV10 relaxation (24 atoms, 48 k-points, spin-polarised, 2 steps): 68 s on 16 vCPUs (Intel Xeon).", "r²SCAN+rVV10 single point with band energies, 4 runs (12 atoms, spin-polarised): from 38 s (96 k-points, bands at 58 k-points) to 2.0 min (96 k-points, bands at 79 k-points) on 16 vCPUs, summing to 4.7 min.", "r²SCAN+rVV10+SOC single point with band energies (12 atoms, 18 k-points, bands at 14 k-points): 3.8 min on 16 vCPUs (Intel Xeon).", "Together these used 4.5 vCPU-hours."]}}